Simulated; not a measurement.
{"material": "amorphous Sc₀.₇Tm₀.₃O₁.₅ on 4H-SiC", "family": "amorphous insulators on GaN and silicon carbide", "design": {"channel": "4H-SiC", "host": "Sc", "guest": "Tm", "share": 0.3, "nitrogen": 0}, "what": "one cell of amorphous Sc₀.₇Tm₀.₃O₁.₅", "formula": "Sc28Tm12O60", "method": "Quenched from the melt with the learned potential PET-MAD, which also gave the vibrations, and relaxed with its cell in r²SCAN (our DFT code). The gap with vibrations is from one snapshot, so its difference from the gap at rest is noisy. A gap is at Γ. It passes over one filled level for every 20 anions, and up to as many empty ones that are spread over fewer than ten atoms. The optical permittivity is from r²SCAN in VASP.", "check_against_measurements": {"summary": "Barriers for holes were compared with 18 photoemission values from three groups, mostly of simple oxides on GaN. A change of insulator within one group's values was 0.63 eV off, against 1.03 eV for predicting no change, but among the metal oxides alone it was hardly better than predicting no change. Barriers for electrons failed the same check (1.6 eV off, no better than no change), and oxynitrides, the interface's own dipole and the other properties are unchecked.", "properties": {"barrier for holes": {"bar": "missed, with an error in a change of 0.63 eV, where 0.5 was allowed and predicting no change gives 1.03", "least_change_taken_as_resolved": "0.65 eV"}}, "failed": {"barrier for electrons": "an error in a change of 1.63 eV, against a bar of 0.50 and 1.60 for predicting no change"}}, "known_limit": "Against 12 measured cases on GaN and SiC, ten of this method's conduction edges were within about 0.8 eV, as often high as low. MgO's was about 3 eV too low, and that of an oxide of Al and Ti 1.5 eV too high. So a change in the barrier for electrons between insulators was no better than predicting none. Where our DFT code holds a lanthanide's 4f shell in the core, it uses pslibrary's PAW files with an added f projector. That projector was set by agreement with VASP, so a repeat in VASP isn't wholly independent.", "caveats": ["The learned potential treated Tm as Lu. DFT has Tm with its 4f shell in the core, so the edges leave out any 4f levels.", "By our own rule, a cell is partly crystallised if its cations' strongest Bragg peak is over half a perfect crystal's. Glassy ones have 0.15 to 0.4 of it, and some lie between.", "The hybrid's gaps of these glasses can miss those of real films by about 2 eV either way. Silica's is 9.9 eV against a measured 8.9 (Afanas'ev and Stesmans, 2000), and MgO's barriers on GaN are 2.3 eV for holes and 0.1 for electrons, against a measured 1.2 and 2.8 (Supardan and colleagues, 2019)."], "quench_ps": 14.4, "partly_crystallised": false, "gap_ev": {"r2scan": 4.417, "hse06": 5.421, "dielectric_dependent_pbe0": 6.145, "dielectric_dependent_pbe0_with_vibrations": 6.093}, "cations": {"Sc": {"anions_around": 5.679, "median_bond_angstrom": 2.097}, "Tm": {"anions_around": 6.417, "median_bond_angstrom": 2.249}}, "largest_force_left_ev_angstrom": 0.02, "structure_from_learned_potential": {"lattice_angstrom": [[10.897, 0.0, 0.0], [0.0, 10.897, 0.0], [0.0, 0.0, 10.897]], "sites_fractional": [["Sc", 0.9001, 0.6328, 0.3397], ["O", 0.5414, 0.8487, 0.9012], ["O", 0.0264, 0.6894, 0.203], ["Tm", 0.8577, 0.7007, 0.62], ["Sc", 0.8959, 0.3083, 0.3187], ["Sc", 0.2367, 0.0766, 0.5421], ["Tm", 0.5144, 0.9888, 0.317], ["Sc", 0.2754, 0.8852, 0.2648], ["O", 0.7428, 0.5282, 0.0173], ["O", 0.4483, 0.8, 0.3597], ["O", 0.8953, 0.2787, 0.854], ["Sc", 0.2459, 0.0561, 0.0192], ["O", 0.5703, 0.1247, 0.4796], ["Tm", 0.2702, 0.2619, 0.7985], ["O", 0.2029, 0.7862, 0.4099], ["Sc", 0.6979, 0.484, 0.1921], ["Sc", 0.0777, 0.8499, 0.5237], ["O", 0.6577, 0.8921, 0.4432], ["Sc", 0.3946, 0.7919, 0.0186], ["Tm", 0.6778, 0.7989, 0.0662], ["O", 0.7841, 0.0383, 0.9374], ["O", 0.5901, 0.0999, 0.7356], ["Tm", 0.9936, 0.3529, 0.7103], ["O", 0.0823, 0.2503, 0.3373], ["Tm", 0.4182, 0.5605, 0.2032], ["Sc", 0.244, 0.3096, 0.2699], ["O", 0.9135, 0.7947, 0.4511], ["O", 0.7507, 0.7187, 0.2553], ["Sc", 0.8796, 0.9234, 0.8282], ["Sc", 0.5212, 0.2435, 0.6313], ["Sc", 0.1677, 0.6298, 0.3125], ["O", 0.0527, 0.5757, 0.4557], ["Tm", 0.8105, 0.9107, 0.3264], ["O", 0.7337, 0.8229, 0.7021], ["Sc", 0.0062, 0.2809, 0.9979], ["Sc", 0.027, 0.081, 0.2599], ["O", 0.0341, 0.4601, 0.994], ["Sc", 0.9443, 0.1336, 0.5404], ["O", 0.4001, 0.3426, 0.3609], ["O", 0.2985, 0.9112, 0.8978], ["Sc", 0.4595, 0.2433, 0.0579], ["O", 0.1646, 0.4335, 0.7492], ["O", 0.5684, 0.5436, 0.3258], ["O", 0.8409, 0.7801, 0.9573], ["O", 0.0989, 0.1993, 0.6332], ["Tm", 0.9004, 0.5868, 0.9217], ["Sc", 0.361, 0.5334, 0.7949], ["O", 0.0673, 0.0169, 0.453], ["O", 0.8749, 0.4758, 0.2587], ["O", 0.2973, 0.6459, 0.9267], ["O", 0.5238, 0.4192, 0.1106], ["O", 0.5243, 0.6863, 0.0995], ["Sc", 0.3631, 0.7815, 0.5311], ["O", 0.4017, 0.3794, 0.8926], ["O", 0.0633, 0.6995, 0.9467], ["Sc", 0.6562, 0.9866, 0.6013], ["Sc", 0.7471, 0.4328, 0.5956], ["O", 0.6675, 0.9508, 0.1892], ["O", 0.042, 0.936, 0.9103], ["O", 0.2892, 0.206, 0.1344], ["O", 0.3134, 0.5695, 0.4184], ["O", 0.8738, 0.5291, 0.7266], ["O", 0.1432, 0.9685, 0.1603], ["O", 0.7197, 0.3051, 0.2539], ["O", 0.8313, 0.0583, 0.6678], ["O", 0.6039, 0.3649, 0.5073], ["Sc", 0.1632, 0.586, 0.0448], ["O", 0.1441, 0.19, 0.9277], ["Sc", 0.6131, 0.7088, 0.4019], ["Sc", 0.008, 0.8439, 0.0683], ["O", 0.659, 0.3397, 0.7386], ["Sc", 0.5671, 0.2638, 0.3485], ["O", 0.3604, 0.1441, 0.6683], ["Sc", 0.437, 0.0005, 0.799], ["O", 0.5173, 0.6607, 0.5597], ["O", 0.2279, 0.9125, 0.6248], ["O", 0.6427, 0.2395, 0.9792], ["Sc", 0.4651, 0.4882, 0.4844], ["O", 0.4846, 0.8884, 0.6484], ["O", 0.2743, 0.712, 0.1657], ["Tm", 0.1678, 0.7999, 0.8068], ["O", 0.3925, 0.939, 0.1357], ["O", 0.9288, 0.2106, 0.1492], ["O", 0.9094, 0.9605, 0.1702], ["O", 0.2257, 0.4787, 0.195], ["Tm", 0.1998, 0.5166, 0.5721], ["O", 0.7629, 0.5905, 0.4899], ["O", 0.8607, 0.1078, 0.3712], ["Sc", 0.7365, 0.1781, 0.8263], ["O", 0.5364, 0.5846, 0.8086], ["O", 0.3781, 0.412, 0.6311], ["Sc", 0.569, 0.7498, 0.7414], ["O", 0.8843, 0.3209, 0.5389], ["O", 0.3249, 0.0256, 0.3875], ["O", 0.3904, 0.1332, 0.9208], ["Tm", 0.6019, 0.433, 0.9159], ["O", 0.0024, 0.8059, 0.6933], ["O", 0.2696, 0.6669, 0.6682], ["Tm", 0.7379, 0.1258, 0.1173], ["O", 0.5409, 0.1539, 0.2028]]}, "structure_after_r2scan": {"lattice_angstrom": [[11.255, 0.143, -0.149], [0.143, 10.838, -0.057], [-0.149, -0.057, 10.575]], "sites_fractional": [["Sc", 0.9008, 0.6336, 0.3407], ["O", 0.5385, 0.8495, 0.9034], ["O", 0.0099, 0.7017, 0.211], ["Tm", 0.8585, 0.7016, 0.6252], ["Sc", 0.8997, 0.3136, 0.3194], ["Sc", 0.2314, 0.0777, 0.5483], ["Tm", 0.5121, 0.9896, 0.3148], ["Sc", 0.2768, 0.8849, 0.2691], ["O", 0.7309, 0.5476, 0.022], ["O", 0.4456, 0.7998, 0.3605], ["O", 0.9017, 0.2476, 0.8247], ["Sc", 0.2578, 0.0599, 0.0294], ["O", 0.57, 0.1273, 0.4803], ["Tm", 0.273, 0.2645, 0.7983], ["O", 0.2003, 0.7821, 0.4064], ["Sc", 0.6946, 0.4962, 0.2024], ["Sc", 0.0777, 0.8461, 0.5233], ["O", 0.6546, 0.8914, 0.442], ["Sc", 0.393, 0.7932, 0.0195], ["Tm", 0.676, 0.7858, 0.0667], ["O", 0.7953, 0.0433, 0.9422], ["O", 0.5875, 0.0993, 0.7408], ["Tm", 0.0001, 0.3735, 0.7305], ["O", 0.0891, 0.2566, 0.3294], ["Tm", 0.4121, 0.5594, 0.1952], ["Sc", 0.2452, 0.322, 0.2651], ["O", 0.9114, 0.7964, 0.4555], ["O", 0.7406, 0.7077, 0.2584], ["Sc", 0.8803, 0.9214, 0.8329], ["Sc", 0.5175, 0.2429, 0.6313], ["Sc", 0.1628, 0.6327, 0.2858], ["O", 0.0503, 0.5755, 0.4499], ["Tm", 0.8093, 0.9154, 0.3327], ["O", 0.7323, 0.8214, 0.7089], ["Sc", 0.9959, 0.2457, 0.9852], ["Sc", 0.0276, 0.0821, 0.2697], ["O", 0.0169, 0.427, 0.9519], ["Sc", 0.9416, 0.1414, 0.558], ["O", 0.4081, 0.3436, 0.3462], ["O", 0.2988, 0.9164, 0.8983], ["Sc", 0.4654, 0.2466, 0.0602], ["O", 0.1779, 0.4553, 0.7716], ["O", 0.5589, 0.5454, 0.3285], ["O", 0.8473, 0.783, 0.9659], ["O", 0.1095, 0.2221, 0.6397], ["Tm", 0.8961, 0.5874, 0.9419], ["Sc", 0.373, 0.5399, 0.7795], ["O", 0.0649, 0.022, 0.465], ["O", 0.8758, 0.4784, 0.248], ["O", 0.3019, 0.6516, 0.9139], ["O", 0.5317, 0.4198, 0.1133], ["O", 0.5194, 0.6861, 0.1019], ["Sc", 0.3597, 0.7931, 0.5329], ["O", 0.4034, 0.3878, 0.8939], ["O", 0.0696, 0.6761, 0.9513], ["Sc", 0.6544, 0.9865, 0.6044], ["Sc", 0.7445, 0.4322, 0.6007], ["O", 0.67, 0.9459, 0.1869], ["O", 0.0421, 0.9269, 0.9121], ["O", 0.3041, 0.2107, 0.1397], ["O", 0.2973, 0.5473, 0.3975], ["O", 0.8663, 0.5323, 0.7402], ["O", 0.1451, 0.9766, 0.1648], ["O", 0.7242, 0.3129, 0.2632], ["O", 0.8238, 0.051, 0.665], ["O", 0.5974, 0.3704, 0.5129], ["Sc", 0.173, 0.5298, 0.9718], ["O", 0.1514, 0.1897, 0.9303], ["Sc", 0.6073, 0.7085, 0.4058], ["Sc", 0.0125, 0.8418, 0.0772], ["O", 0.6592, 0.339, 0.7423], ["Sc", 0.5742, 0.2699, 0.3475], ["O", 0.3623, 0.1437, 0.6681], ["Sc", 0.4382, 0.0001, 0.8028], ["O", 0.5064, 0.6592, 0.5614], ["O", 0.2241, 0.9112, 0.6311], ["O", 0.6478, 0.2408, 0.981], ["Sc", 0.4567, 0.4881, 0.479], ["O", 0.4849, 0.8906, 0.6473], ["O", 0.2761, 0.7207, 0.1665], ["Tm", 0.1694, 0.7971, 0.8116], ["O", 0.39, 0.9464, 0.1403], ["O", 0.9239, 0.2082, 0.1505], ["O", 0.9149, 0.9596, 0.1805], ["O", 0.2225, 0.4791, 0.1566], ["Tm", 0.1972, 0.513, 0.5624], ["O", 0.7589, 0.5907, 0.4948], ["O", 0.8649, 0.1139, 0.38], ["Sc", 0.7348, 0.1765, 0.824], ["O", 0.5409, 0.5859, 0.8064], ["O", 0.3732, 0.4063, 0.6261], ["Sc", 0.5719, 0.7508, 0.7398], ["O", 0.8861, 0.3277, 0.5455], ["O", 0.3273, 0.0165, 0.4036], ["O", 0.3927, 0.1378, 0.9228], ["Tm", 0.6017, 0.4353, 0.9203], ["O", 0.0063, 0.7998, 0.694], ["O", 0.2709, 0.666, 0.6541], ["Tm", 0.7397, 0.1255, 0.1231], ["O", 0.5513, 0.1527, 0.2022]]}, "run_times": ["r²SCAN and HSE06 on the channel's crystal in our DFT code (8 atoms): 8 s on 16 vCPUs (Intel Xeon).", "melt, quench and vibrations of the glass with PET-MAD, 6 runs (100 atoms): 911 to 2,059 s each on 4 vCPUs (AMD EPYC, Intel Xeon).", "r²SCAN relaxation of the glass in our DFT code, 6 runs (100 atoms): 179 to 598 s each on 16 vCPUs (Intel Xeon).", "levels of the glass in our DFT code, once with HSE06 and twice with dielectric-dependent PBE0, 6 runs (100 atoms): 353 to 1,110 s each on 16 vCPUs (Intel Xeon).", "melt and quench of the insulator on the channel with PET-MAD, 10 runs (280 atoms): 1,234 to 3,355 s each on 16 vCPUs (AMD EPYC).", "r²SCAN relaxation of the stack in our DFT code, 10 runs (376 atoms): 330 to 681 s each on 16 vCPUs (Intel Xeon)."]}